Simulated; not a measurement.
{"fragment": "CH3N(CH)CH3", "formula": "C3H7N", "face": "RuAl(110)", "about": "Part of a network of reactions for the thermal atomic layer deposition of RuAl on itself. The slab was cut from the crystal at rev-vdW-DF2's lattice (a = 2.993 Å), and is 6.3 Å thick, with its lowest 50% of atoms held and Al and Ru outermost. In rev-vdW-DF2 its surface energy is 42% above that of the lowest face that was tried, (100), at chemical potentials midway between those of the film's equilibria with its two neighbouring solids. In rev-vdW-DF2's tests of this slab with Cl, CO and an adatom, a finer k-mesh than the energies' moved an energy of adsorption by up to 0.007 eV (0.4%), a wider cell (where the site was the same) by 0.01 eV (0.6%), and more held layers by 0.05 eV (2.7%), where the percentages are of those energies' mean size. The clean slab has no moment in rev-vdW-DF2, but r²SCAN+rVV10 has a magnetic state that is 1 meV an atom lower, which isn't used.", "method": "Plane-wave PAW DFT. rev-vdW-DF2 made the structures and vibrations, from starts that learned potentials proposed, and r²SCAN+rVV10, optB88-vdW and RPBE are single points on those structures. optB88-vdW is close kin to rev-vdW-DF2, so their agreement shows little, and RPBE has no dispersion, so it binds large fragments too weakly. A star marks what is adsorbed. Each fragment is alone in its cell on a clean face, where a film that grows is crowded and rough. Energies are electronic, with no zero-point energy unless they say so. The slab is Al32Ru32, with its lowest 32 atoms held, in a cell of 1.01 nm² by 25 Å, with a dipole correction. Its k-mesh is 2×2 shifted for structures and 3×3 for energies, which are extrapolated from a Gaussian smearing of 0.2 eV. Each energy had a search for lower electronic states. rev-vdW-DF2's also tested for a magnet, and the other methods have spin only where it found one. Free molecules and solids were relaxed in rev-vdW-DF2 too, in cells and meshes of their own, and each method has one cutoff for them and the slab. Atoms count as bonded within 1.22 times the sum of their covalent radii plus 0.1 Å, and hollows of different stacking aren't told apart. Wavenumbers are with the slab held still, so by the reduced mass the stretch of a bond to one of its atoms is too low, by up to about half where that atom is much the lighter.", "search": "The learned potential PET-MAD relaxed 112 starts, which were made by docking it at random sites. It then tried 64 changes to the lowest. Another learned potential relaxed 144 more starts. DFT relaxed 4 of the proposed structures.", "known_errors": ["Against 9 binding energies of H, O and small molecules on Ru, Rh and Ir, derived from measurements, the mean absolute error was 0.33 eV (29% of the mean size) in rev-vdW-DF2, 0.49 (43%) in r²SCAN+rVV10, 0.33 (29%) in optB88-vdW and 0.29 (25%) in RPBE. In rev-vdW-DF2, all of them were too strong. RPBE's error is mostly that of NH₃ and two alkanes, which it binds too weakly or not at all. In rev-vdW-DF2, 7 differences between them of over 0.2 eV (0.61 on average) were 25% off, and 100% had the right sign. So rev-vdW-DF2 missed our pass mark (0.2 eV and 25%, with differences under 50% off and 85% right in sign). Trends between faces are barely tested. No measured case had a halogen, a precursor or a large ligand, or was on Mo or a compound.", "A random 75 early fragments were searched again, about three times as hard and from another seed. In rev-vdW-DF2 that found a state over 0.1 eV lower (3% of a mean formation energy) in 6 of them, by at most 0.8 eV. The larger ones among them had had about 50 to 65 starts on PET-MAD, where later ones have 112."], "first_starts_that_became_something_else_on_PET-MAD": {"CH3N(C)CH3* + H*": 26}, "formation_energy_eV": {"reaction": "3 CH4(g) + NH3(g) → CH3N(CH)CH3* + 4 H2(g)", "rev-vdW-DF2": 2.23, "r²SCAN+rVV10": 2.49, "optB88-vdW": 2.23, "RPBE": 3.77, "range": "1.54 eV, 57% of their mean size (0.26 eV without RPBE)", "signs": "agree"}, "in_rev-vdW-DF2": {"bonded": "C to 1 Al and 2 Ru; N to 1 Al", "bonds_to_the_slab_Å": {"C1–Ru(s)": [2.07, 2.07], "C1–Al(s)": [2.38], "N3–Al(s)": [2.09]}, "own_bonds_Å": {"C1–N3": 1.5, "N3–C4": 1.48, "N3–C8": 1.48}, "bader_charge_e": -0.65, "bader_charges_e": {"C1": -0.21, "N3": -1.1, "C4": 0.29, "C8": 0.29}, "work_function_eV": {"clean": 4.91, "with_it": 4.12}, "d_band_centre_of_the_bonded_atoms_when_clean_eV": -0.83, "largest_move_of_a_slab_atom_Å": 0.18, "wavenumbers_cm-1": "96 101 162 188 196 261 274 348 472 509 560 627 753 904 984 1067 1108 1121 1188 1216 1367 1397 1410 1425 1431 1446 2816 2907 2912 2987 2989 3018 3020", "poses_and_their_eV_above_it_on_the_structures_mesh": [["C to 1 Al and 2 Ru; N to 1 Ru", -0.02], ["C to 1 Al and 2 Ru; N to 1 Al", 0.0], ["C to 1 Ru", 0.27]], "structure_Å": "C1 0.00 0.00 1.50; H2 -0.64 0.46 2.28; N3 1.10 -0.78 2.16; C4 1.97 0.07 3.01; H5 2.31 0.94 2.44; H6 1.42 0.41 3.90; H7 2.85 -0.52 3.32; C8 0.60 -1.88 3.01; H9 -0.12 -2.49 2.44; H10 1.44 -2.52 3.32; H11 0.09 -1.47 3.90; Al(s) 1.60 -1.13 0.16; Ru(s) -1.08 -1.05 0.07; Ru(s) 0.63 1.37 0.07"}, "run_times": ["a search for a fragment's poses with the learned potential PET-MAD (75 atoms): 549 s on 16 vCPUs (Intel Xeon).", "relaxations with a learned potential, and not DFT (75 atoms): 23 s on one shared H100.", "rev-vdW-DF2 relaxation of a slab, 5 runs (64 to 75 atoms): 22 to 344 s each on 16 vCPUs (AMD EPYC, Intel Xeon).", "rev-vdW-DF2 single point on a slab, with a search for lower electronic states, 4 runs (64 to 75 atoms): 15 to 615 s each on 16 vCPUs (AMD EPYC, Intel Xeon).", "r²SCAN+rVV10 single point on a slab, with a search for lower electronic states, 2 runs (64 to 75 atoms): 101 to 202 s each on 16 vCPUs (AMD EPYC, Intel Xeon).", "optB88-vdW single point on a slab, with a search for lower electronic states, 2 runs (64 to 75 atoms): 29 to 85 s each on 16 vCPUs (AMD EPYC, Intel Xeon).", "RPBE single point on a slab, with a search for lower electronic states, 2 runs (64 to 75 atoms): 24 to 29 s each on 16 vCPUs (AMD EPYC).", "rev-vdW-DF2 force constants of an adsorbate by finite differences in the DFT code, 2 runs (75 atoms): 792 to 842 s each on 16 vCPUs (AMD EPYC, Intel Xeon)."]}